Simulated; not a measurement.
{"formula": "BaAg8Te6", "space_group": "R-3", "property": "orbital make-up of the electronic states", "method": {"name": "r²SCAN+rVV10, with Löwdin's projections of the states", "program": "our DFT code", "known_error": "In our tests on 61 crystals, our DFT code and VASP agreed within 0.05 eV on a centre and 1 point on a share nine times in ten, but another choice of orbitals often changes a share by 10 to 60% of itself, and typically moves a centre by 0.1 eV, or by 0.3 for an early metal's d and 0.7 for a metal's p."}, "notes": ["Our DFT code projects the states on free atoms' orbitals, made orthogonal by Löwdin's method, and our own script averages over energy, so counts and shares are approximate.", "A shell's centre is the mean energy of the middle 80% of its filled states, over all its element's atoms, and its marks are the means around their 10% and 90% points. Its count includes its share of the bonds, so a formally empty shell has one too.", "Energies are from the Fermi level, and states are counted down to −12 eV, or −17 for Ba 5p, Te 5s and Te 5p. A shell may have gaps between its marks, so its centre is a mean and needn't be a level. Weight in a distant band can pull a mark far out, and the centre too.", "Densities of states are of both spins, and are converged to about 5%, except beside narrow peaks and in dips. Those at the Fermi level are averaged over about 0.1 eV, so beside a steep edge they take in its tail.", "The rest of the states lies in shells that aren't named, such as most elements' outer s, or in no orbital, as between the atoms. Most metals' empty p shells aren't projected on, so their neighbours' counts and shares take in part of that weight.", "The empty d shell of Ba is projected on for the shares, and not for the counts.", "The d shell of Ba is wide enough to take in part of the neighbours' states, so its weight at the Fermi level can be too high.", "These states are calculated without spin–orbit coupling, which would split Ba 5p and Te 5p."], "structure": {"cell": {"a": 7.659, "c": 24.923}, "sites": [["Ag", "6c", 0, 0, 0.4391], ["Ag", "18f", 0.0285, 0.258, 0.1394], ["Ba", "3a", 0, 0, 0], ["Te", "18f", 0.0076, 0.2954, 0.252]], "relaxed_in": "r²SCAN+rVV10", "starting_structure": "a calculated one from the Alexandria database"}, "values": {"filled_shells": {"Ag 4d": {"electrons_per_atom": 9.9, "centre_eV": -4.16, "lower_mark_eV": -5.2, "upper_mark_eV": -2.8}, "Ba 5p": {"electrons_per_atom": 6.0, "centre_eV": -13.15, "lower_mark_eV": -13.2, "upper_mark_eV": -12.3}, "Te 5s": {"electrons_per_atom": 1.9, "centre_eV": -10.88, "lower_mark_eV": -11.4, "upper_mark_eV": -7.0}, "Te 5p": {"electrons_per_atom": 4.7, "centre_eV": -2.19, "lower_mark_eV": -5.0, "upper_mark_eV": -0.3}}, "states_at_the_fermi_level_per_eV_per_atom": 0.58, "mean_states_per_eV_per_atom_in_ranges_from_the_fermi_level": {"−1.5 to 0 eV": 0.75, "−0.3 to 0 eV": 0.73, "0 to 0.3 eV": 0.34, "0 to 1.5 eV": 0.089}, "shares_at_the_fermi_level_percent": {"Te 5p": 76, "Ag 4d": 16, "Ba 5d": 3, "Te 5s": 1, "the rest": 5}, "states_at_the_fermi_level_per_eV_per_atom_of_its_element": {"Ag 4d": 0.17, "Ba 5d": 0.25, "Te 5s": 0.013, "Te 5p": 1.1}}, "ground_state": {"method": "r²SCAN+rVV10", "program": "our DFT code", "energy_above_hull_meV_per_atom": 84, "magnetic_order": "none"}, "notes_on_the_results": {"notes": ["Within 1.5 eV of the Fermi level the density of states, per eV and atom and averaged over about 0.1 eV, is highest (0.90) at −1.05 eV. It stays above half of that from −2.12 to +0.08 eV, which reaches beyond those 1.5 eV. Unaveraged, it is under 0.002, as in a gap or a very light band, from about +0.63 to +1.68 eV.", "The remaining notes are on the crystal's structure and ground state.", "The ground state's Fermi level lies about 0.6 eV below a gap of about 1.0 eV, with 2 holes between them for every 15 atoms."]}, "run_times": {"this_property": ["Our DFT code, r²SCAN+rVV10 single point with density of states, 2 runs (15 atoms, 6×6×6 k-mesh, 10×10×10 k-mesh for the density of states): 70 to 74 s each on 16 vCPUs (AMD EPYC).", "Of these, the runs added for the analysis of the shells (methods run: r²SCAN+rVV10) used 19 vCPU-minutes.", "Of these, the runs added for the analysis of the Fermi level (methods run: r²SCAN+rVV10) used 20 vCPU-minutes.", "A calculation may also rest on runs that weren't added for it."]}}